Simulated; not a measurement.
{"formula": "ZnAl2Se4", "space_group": "I-4", "property": "point defect", "of": {"defect": "interstitial Al"}, "method": {"name": "r²SCAN supercell at one k-point, searched from several starting structures in PBEsol, corrected for its size, and set against HSE06's band edges", "program": "VASP 6.6.1, with our DFT code for the band edges and the permittivity, and pydefect 0.10.1 for the correction"}, "notes": ["Charges from +3 to −1 were calculated, in a supercell of 56 atoms whose images lie 11.1 Å apart. There, at one mean-value k-point, away from Γ, VASP relaxed 27 defect structures with PBEsol, and then, with r²SCAN, the best at each charge that the defect held. A relaxation stops, often at its first step in the second functional, once it is predicted to gain under 4 meV more in the first or 8 meV in the second, and that gain is counted. One that runs out of steps may have up to 50 meV left. The size correction (after Kumagai and Oba) uses a static permittivity of 8.3 to 8.4 by axis.", "The remaining notes are on the crystal's structure and ground state.", "The gap in r²SCAN is typically 20 to 30% too narrow, by our tests."], "caution": "Some of these results are doubtful; see the notes after them.", "structure": {"cell": {"a": 5.571, "c": 10.909}, "sites": [["Zn", "2a", 0, 0, 0], ["Al", "2b", 0, 0, 0.5], ["Al", "2c", 0, 0.5, 0.25], ["Se", "8g", 0.2385, 0.2511, 0.6313]], "relaxed_in": "r²SCAN", "starting_structure": "a measured one from the Crystallography Open Database"}, "values": {"host_band_gap_eV": 3.3, "stable_charges": null, "transition_levels": [{"charges": "+3/+1", "above_valence_band_eV": 2.02, "below_conduction_band_eV": 1.27}, {"charges": "+1/-1", "above_valence_band_eV": 3.11, "below_conduction_band_eV": 0.19}], "formation_energy_with_fermi_level_at_valence_band_top_eV": {"+3": -4.07, "+2": -1.61, "+1": -0.02, "0": null, "-1": 6.2}, "formation_energy_with_fermi_level_in_mid_gap_eV": 0.88, "growth_for_these_energies": {"favours_the_defect": "most", "chemical_potentials_from_elements_at_0_K_eV": {"Al": 0.0}, "in_equilibrium_with": ["elemental Al"]}, "opposite_growth": {"chemical_potentials_from_elements_at_0_K_eV": {"Al": -2.62}, "in_equilibrium_with": ["elemental Se", "solid ZnSe from the Materials Project"], "adds_to_formation_energy_eV": 2.62}, "capture_of_a_carrier": {"charge_before": 2, "captures": "electron", "zero_phonon_line_eV": 1.71, "relaxation_energy_eV": 0.93, "mean_phonon_energy_meV": 23, "huang_rhys_factor": 40.9, "classical_barrier_to_nonradiative_capture_eV": 0.16, "emission_peak_if_radiative_eV": 0.77, "emission_width_at_300_K_eV": 0.53}}, "ground_state": {"method": "r²SCAN", "program": "our DFT code", "energy_above_hull_meV_per_atom": 0, "magnetic_order": "none"}, "notes_on_the_results": {"notes": ["Aligned by the mean electrostatic potential, HSE06's valence-band top lies 0.33 eV below r²SCAN's, and its conduction-band bottom 0.10 eV above r²SCAN's, whose gap is 2.87 eV with the supercell's settings. Unless it is said below, a deep level stays put while those edges move, so its depth changes by that edge's shift.", "The level (+3/+1) takes more than one electron at once (negative U), and there the charge +2 lies 0.43 eV higher. The level (+1/−1) takes more than one electron at once, but a charge between may be stable, so a negative U isn't shown.", "At a charge of +3, it has 4 Se at 2.39 to 2.47 Å, and one Zn atom has moved 3.9 Å away from it. At a charge of +1, it has 4 Se at 2.44 to 2.61 Å and 1 Zn at 2.49 Å, and one Zn atom has moved 2.8 Å away from it. At a charge of −1, it has 3 Se at 2.43 to 2.92 Å, 1 Zn at 2.57 Å and 1 Al at 2.74 Å, and one Zn atom has moved 2.5 Å away from it.", "At a charge of +2 the defect can capture an electron from the conduction-band bottom, which frees 1.71 eV. The atoms then move, and give 0.93 eV to phonons, so the emission peaks at 0.77 eV. Of that relaxation, 0.13 eV is the correction for the cell's size, mostly for the ions' polarisation beyond it. The motion and its forces are only those within the cell. By the forces that set off that motion, the phonons' mean energy is 23 meV, and so the Huang–Rhys factor is 41. That makes the band 0.34 eV wide at half its height in the cold, and 0.53 eV at 300 K. The two states' parabolas cross 0.16 eV up, which is the classical barrier to capture without light. Any error in HSE06's gap passes into these energies. This capture is at the level (+2/+1), 1.59 eV above the valence-band top and 1.71 eV below the conduction-band bottom. That isn't among the levels above, since the state at a charge of +2 misses being stable by 0.43 eV where it comes nearest. In that state, with one unpaired electron and 43% of the atoms' spin on one Zn and one Se, it has 4 Se at 2.42 to 2.50 Å and 1 Zn at 2.94 Å, and one Zn atom has moved 3.1 Å away from it. Stiff modes rule the phonons' mean energy, so the Huang–Rhys factor is a lower bound. In our tests in GaN, this method's emission peaks were 0.15 to 0.9 eV too low.", "At charges of +3, +1 and −1, eight of the structures began with this Al exchanged with a nearby Zn. Low-lying results were relaxed at neighbouring charges too. The promising ones were relaxed with r²SCAN too, and were to count only where they lay over 0.05 eV below the best other structure. In VASP's runs with r²SCAN, those led to a lower structure than the rest of the search did, by 0.44 eV at +3, 0.23 eV at +2, 0.36 eV at +1, 0.39 eV at 0 and 0.70 eV at −1. At +3, +2, +1, 0 and −1 this Al has taken the place of one Zn, and lies 0.09 to 0.74 Å from that site. So the defect is there really Al on Zn's site, with an interstitial Zn 2.49 to 4.00 Å away. At +3 that Zn has 4 Se at 2.43 to 2.49 Å. No barrier between the forms was calculated, so a higher one may persist, with other levels. Once this Al has the site of one Zn, and that atom lies about 4.3 Å away or more, the two are taken as separate defects, and aren't counted here. In PBEsol such a pair lies below the structure that is counted, by about 0.2 eV at +3, with the Zn 6.8 Å away. So there, and perhaps at other charges, the defect is only metastable. Once it has parted, its energies, levels and stable charges would be those two defects', and not these.", "Where this defect's charge is +3 or +2, an atom has left its site, or a carrier lies some way off, so the defect has no clear centre. The size correction's point charge is then put at whichever of several places, among the defect's parts, makes the correction largest. One point charge describes so extended a defect only roughly, so those energies and their levels are less sure.", "With the Fermi level near enough to the valence-band top its energy is below zero, so it would form until it had pushed the Fermi level back.", "The size correction reaches 2.2 eV, so the energy at a charge of +3 is less sure. Each charge's spin was chosen at a k-point that splits degenerate levels, and in PBEsol unless another came close there, so a higher one may be the true one. Only its likeliest places were calculated, so a lower one may have been missed. Only the nearest neighbours are listed, so longer bonds may be left out. HSE06 often makes so wide a gap too narrow, by a few tenths of an eV or, in the widest, by over 2 eV, so levels may lie further from one edge or both than is given, and one just inside the true gap may be missed. The edges' error also passes into the formation energies of charged states, and of those with a shallow or localised carrier.", "At some charges this defect may be lower with a carrier that traps itself beside it, since such a trap wasn't sought at every charge. So the values that this is likeliest to change aren't given, and the others are for the structures that were found.", "The remaining notes are on the crystal's structure and ground state.", "Only estimates put some other structures of this formula higher, so one may still be lower. They rest partly on a stored DFT result in our DFT code's r²SCAN+rVV10, shifted by a fit to the scale of our DFT code's r²SCAN, and partly on a structure that a learned potential relaxed, and DFT didn't."], "on_the_method": {"known_error": "This sort of defect wasn't checked systematically, but donors' levels deeper than 0.1 eV were 0.4 eV from measured ones on average, and anion vacancies' 0.6 eV; formation energies were 0.5 eV off for Schottky and Frenkel pairs, nearly all in halides, and a like calculation of neutral oxygen vacancies was 0.8 eV off."}}, "run_times": {"this_property": ["Our DFT code, r²SCAN single point (7 atoms, 4×4×4 k-mesh): 7 s on 4 vCPUs (Intel Xeon 6975P-C).", "Our DFT code, HSE06 single point with band energies (7 atoms, 4×4×4 k-mesh, bands at 2 k-points): 39 s on 16 vCPUs (Intel Xeon).", "Our DFT code, r²SCAN single point with band energies (7 atoms, 128 k-points, bands at 4 k-points): 8 s on 4 vCPUs (Intel Xeon 6975P-C).", "Our DFT code, r²SCAN DFPT Γ-point phonons, permittivity and Born charges with their ground state (7 atoms, 5×5×5 k-mesh, further k-points of its own for the field's response): 28 s on 16 vCPUs (AMD EPYC).", "pydefect, finite-size charge corrections, 35 runs: 2 to 6 s each on 4 vCPUs, summing to 95 s.", "Its runs, timed or not, include those on the perfect crystal, and any on an element, but not those behind its hull of competing phases."]}}